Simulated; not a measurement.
{"material": "TiN(001) on La₂SiO₅(100) (X1 oxyorthosilicate structure)", "family": "metal films on oxides and halides", "design": {"metal": "TiN(001)", "substrate": "La2SiO5(100)"}, "interface": "TiN(001) on La₂SiO₅(100) (X1 oxyorthosilicate structure)", "metal_structure": "rock salt", "model": "A clean film on a clean face, at 0 K. It is strained to a common cell with at least six of its atoms to a layer, and never to a smaller one or a multiple of that, even where the two lattices match, so it usually meets the face at many different sites. The work of adhesion is the work to part them, or twice the metal's surface energy if that is less. The contact angle follows from it by the Young–Dupré equation.", "method": "r²SCAN+rVV10 with PAW at 450 eV, in the DFT code. The learned potential PET-MAD searched for the face's reconstruction and the film's placing, and DFT relaxed the lowest that it found, with the ceramic's lower half held and the film's outer layers rigid. There is no dipole correction. Each material's crystal and surface energy, and an insulator's band edges, were calculated once beforehand, and aren't among this design's timed runs.", "check_against_measurements": {"summary": "The work of adhesion was compared with published wetting, mostly read at second hand (Harding 1970, Ogino 1973, Li 1992, Gladkikh 2015, and others). Nearly all is of liquid drops, whose works were divided by 0.78, the median ratio of the liquids' measured tensions to the calculated surface energies. On 46 pairs, changes were 0.73 J/m² off, against 0.84 for predicting none, but changes of substrate alone were no better than predicting none, and Fe, Co and Ni on silica came out about 1 J/m² too low. So the least change is supported only for a change of metal. A single contact angle, fitted to all pairs, does better, at 0.60. Pairs that reacted in the laboratory were left out, though some are allowed here, such as Ti on MgO. The angle was not scored, and the height and the barrier are unchecked. Three pairs that were found later, on Y₂O₃ and BaTiO₃, were missed by 0.4 to 0.6 J/m², and leave those figures nearly as they are. Only 16 of the listed crystals were compared, so the rest are unchecked, as are films of Sb, Bi and compounds.", "properties": {"work of adhesion": {"bar": "missed, with an error in a change of 0.73 J/m² where at most 0.45 was allowed, and 73% of signs right where 80% were needed", "least_change_taken_as_resolved": "0.8 J/m²"}}, "failed": {"a work of adhesion's change between two substrates": "an error in a change of 0.68 J/m², against a bar of 0.45 and 0.60 for predicting no change"}}, "warnings": ["To fit the cell, the film is strained by over 7% in one direction, far more than a thick film would hold. The work to part is that strained film's, while the metal's surface energy, which sets the contact angle and caps the work of adhesion, is the unstrained one.", "The film is perfectly ordered, and none of its elements is let gather at a face. Its contact angle is only formal."], "work_of_adhesion_J_per_m2": 1.16, "work_to_part_J_per_m2": 1.16, "work_to_part_before_sides_relax_J_per_m2": 1.93, "work_to_part_by_PET_MAD_J_per_m2": 0.82, "given_back_as_sides_relax_J_per_m2": {"film": 0.35, "ceramic": 0.43}, "contact_angle_degrees": 111, "metal_surface_energy_J_per_m2": 1.78, "ceramic_surface_energy_mean_of_both_faces_J_per_m2": 1.08, "first_layer_above_highest_ceramic_atom_angstrom": 2.15, "first_layer_to_nearest_ceramic_atom": {"N–O": {"least_angstrom": 2.81, "mean_angstrom": 3.0, "film_atoms": 12, "film_atoms_near_the_least": 10, "near_means_within_angstrom": 0.35}, "N–La": {"least_angstrom": 2.58, "mean_angstrom": 3.35, "film_atoms": 12, "film_atoms_near_the_least": 4, "near_means_within_angstrom": 0.35}, "N–Si": {"least_angstrom": 3.32, "mean_angstrom": 3.84, "film_atoms": 12, "film_atoms_near_the_least": 4, "near_means_within_angstrom": 0.35}, "Ti–O": {"least_angstrom": 2.01, "mean_angstrom": 2.82, "film_atoms": 12, "film_atoms_near_the_least": 5, "near_means_within_angstrom": 0.35}, "Ti–La": {"least_angstrom": 3.16, "mean_angstrom": 3.53, "film_atoms": 12, "film_atoms_near_the_least": 8, "near_means_within_angstrom": 0.35}, "Ti–Si": {"least_angstrom": 3.17, "mean_angstrom": 3.76, "film_atoms": 12, "film_atoms_near_the_least": 4, "near_means_within_angstrom": 0.35}}, "in_the_top_angstrom_of_a_cell_of_the_bare_face": "6 O, 2 La and 2 Si", "area_angstrom2": 104.9, "film_principal_strains": [0.0676, -0.0823], "angle_as_laid_between_film_shortest_in_plane_bond_and_face_shortest_repeat_degrees": 16.9, "k_mesh": [4, 2, 1], "electron_barrier_with_HSE06_edges_eV": 1.75, "ceramic_HSE06_gap_on_its_mesh_eV": 6.28, "barrier_range_over_the_middle_atoms_eV": 0.68, "barrier_definition": "The bulk's HSE06 conduction edge, lined up on the electrostatic potential at the slab's middle atoms, less the slab's r²SCAN+rVV10 Fermi level. The range is the span of those atoms' line-ups. That span is between single sites of a thin, relaxed slab, and isn't the mean's error. In 173 test designs the innermost atoms alone moved the mean by at most about 0.25 eV.", "bulk_HSE06_and_r2SCAN_edges_seconds_on_16_CPUs": 377, "crystals": ["La₂SiO₅ is indexed in P21/c, with a = 9.288 Å, b = 7.463 Å, c = 7.031 Å, β = 108.5°, as DFT relaxed it. It started from the Materials Project's entry mp-5152, which PET-MAD relaxed first."], "structure_relaxed_by_PET_MAD": {"cell_angstrom": [[0.0, 7.031, 0.0], [-14.926, 0.0, 0.0], [0.0, 0.0, 26.642]], "elements": ["O", "O", "O", "O", "La", "La", "La", "La", "O", "O", "O", "O", "Si", "Si", "Si", "Si", "O", "O", "O", "O", "O", "O", "O", "O", "O", "O", "O", "O", "La", "La", "La", "La", "La", "La", "La", "La", "O", "O", "O", "O", "O", "O", "O", "O", "O", "O", "O", "O", "Si", "Si", "Si", "Si", "O", "O", "O", "O", "La", "La", "La", "La", "O", "O", "O", "O", "Ti", "Ti", "Ti", "Ti", "Ti", "Ti", "Ti", "Ti", "Ti", "Ti", "Ti", "Ti", "N", "N", "N", "N", "N", "N", "N", "N", "N", "N", "N", "N", "Ti", "Ti", "Ti", "Ti", "Ti", "Ti", "Ti", "Ti", "Ti", "Ti", "Ti", "Ti", "N", "N", "N", "N", "N", "N", "N", "N", "N", "N", "N", "N", "Ti", "Ti", "Ti", "Ti", "Ti", "Ti", "Ti", "Ti", "Ti", "Ti", "Ti", "Ti", "N", "N", "N", "N", "N", "N", "N", "N", "N", "N", "N", "N", "Ti", "Ti", "Ti", "Ti", "Ti", "Ti", "Ti", "Ti", "Ti", "Ti", "Ti", "Ti", "N", "N", "N", "N", "N", "N", "N", "N", "N", "N", "N", "N"], "positions_angstrom": [[-2.059, 3.376, 5.5], [-9.522, 3.376, 5.5], [-1.668, 6.892, 5.501], [-9.131, 6.892, 5.501], [-4.406, 3.272, 5.561], [-11.868, 3.272, 5.561], [-6.784, 6.788, 5.561], [-14.246, 6.788, 5.561], [-4.18, 5.598, 5.518], [-11.643, 5.598, 5.518], [-7.01, 2.082, 5.517], [-14.473, 2.082, 5.517], [-0.591, 3.194, 6.141], [-8.054, 3.194, 6.141], [-3.137, 6.709, 6.142], [-10.6, 6.709, 6.142], [-4.153, 1.001, 6.192], [-11.616, 1.001, 6.192], [-7.038, 4.517, 6.192], [-14.501, 4.517, 6.192], [-0.87, 2.943, 7.774], [-8.333, 2.943, 7.774], [-2.858, 6.459, 7.774], [-10.321, 6.459, 7.774], [-6.56, 6.822, 7.823], [-14.023, 6.822, 7.823], [-4.633, 3.306, 7.822], [-12.096, 3.306, 7.822], [-4.654, 0.99, 8.697], [-12.117, 0.99, 8.697], [-6.54, 4.506, 8.697], [-14.003, 4.506, 8.697], [-0.925, 0.759, 8.952], [-8.441, 0.741, 8.919], [-2.757, 4.275, 8.936], [-10.254, 4.263, 8.983], [-2.78, 1.932, 9.792], [-10.317, 1.929, 9.787], [-0.896, 5.51, 9.737], [-8.41, 5.494, 9.783], [-4.681, 5.808, 10.049], [-12.267, 5.854, 10.118], [-6.502, 2.131, 10.014], [-13.823, 2.285, 10.0], [-0.304, 0.797, 11.561], [-8.221, 0.803, 11.477], [-3.106, 4.302, 11.408], [-10.803, 4.26, 11.46], [-4.104, 5.611, 11.588], [-11.925, 5.469, 11.689], [-7.1, 2.043, 11.555], [-14.23, 2.124, 11.594], [-0.449, 3.239, 11.96], [-8.051, 3.335, 11.834], [-3.019, 6.771, 12.052], [-10.959, 6.566, 12.465], [-0.802, 5.563, 12.093], [-8.557, 5.556, 12.156], [-2.608, 2.053, 12.114], [-10.426, 1.964, 12.112], [-5.295, 5.486, 12.649], [-13.298, 5.218, 12.521], [-5.96, 1.744, 12.638], [-12.881, 2.036, 12.502], [-8.684, 7.493, 14.98], [-7.439, 4.424, 14.99], [-6.181, 8.614, 14.62], [-11.166, 6.336, 14.732], [-9.955, 10.402, 14.996], [-14.935, 8.015, 14.906], [-13.614, 5.09, 14.716], [-12.5, 9.213, 14.743], [-17.455, 6.832, 14.888], [-16.152, 3.887, 14.956], [-19.955, 5.669, 14.631], [-18.683, 9.844, 15.005], [-6.881, 6.556, 14.735], [-5.594, 3.622, 14.833], [-19.274, 7.754, 14.77], [-9.288, 5.378, 14.711], [-8.088, 9.488, 14.775], [-13.065, 7.164, 14.781], [-11.78, 4.218, 14.746], [-10.558, 8.38, 14.702], [-15.548, 5.957, 14.676], [-14.32, 10.079, 14.797], [-18.033, 4.788, 14.734], [-16.812, 8.916, 14.694], [-8.067, 9.466, 16.934], [-6.825, 6.564, 16.901], [-5.596, 3.635, 16.946], [-10.6, 8.326, 16.884], [-9.34, 5.416, 16.894], [-14.284, 10.079, 16.908], [-13.048, 7.137, 16.877], [-11.83, 4.252, 16.889], [-16.794, 8.891, 16.899], [-15.534, 5.966, 16.866], [-19.298, 7.72, 16.9], [-18.05, 4.844, 16.904], [-8.707, 7.447, 16.928], [-7.465, 4.506, 16.938], [-6.212, 8.606, 16.879], [-11.19, 6.284, 16.86], [-9.953, 10.379, 16.932], [-14.924, 8.019, 16.895], [-13.678, 5.1, 16.858], [-12.44, 9.206, 16.867], [-17.411, 6.856, 16.896], [-16.169, 3.925, 16.919], [-19.906, 5.688, 16.868], [-18.655, 9.792, 16.938], [-8.705, 7.444, 19.029], [-7.461, 4.514, 19.029], [-6.217, 8.616, 19.029], [-11.193, 6.272, 19.029], [-9.949, 10.374, 19.029], [-14.924, 8.03, 19.029], [-13.68, 5.1, 19.029], [-12.436, 9.202, 19.029], [-17.412, 6.858, 19.029], [-16.168, 3.928, 19.029], [-19.899, 5.686, 19.029], [-18.656, 9.788, 19.029], [-6.839, 6.565, 19.029], [-5.596, 3.635, 19.029], [-19.278, 7.737, 19.029], [-9.327, 5.393, 19.029], [-8.083, 9.495, 19.029], [-13.058, 7.151, 19.029], [-11.815, 4.221, 19.029], [-10.571, 8.323, 19.029], [-15.546, 5.979, 19.029], [-14.302, 10.081, 19.029], [-18.034, 4.807, 19.029], [-16.79, 8.909, 19.029], [-8.083, 9.495, 21.142], [-6.839, 6.565, 21.142], [-5.596, 3.635, 21.142], [-10.571, 8.323, 21.142], [-9.327, 5.393, 21.142], [-14.302, 10.081, 21.142], [-13.058, 7.151, 21.142], [-11.815, 4.221, 21.142], [-16.79, 8.909, 21.142], [-15.546, 5.979, 21.142], [-19.278, 7.737, 21.142], [-18.034, 4.807, 21.142], [-8.705, 7.444, 21.142], [-7.461, 4.514, 21.142], [-6.217, 8.616, 21.142], [-11.193, 6.272, 21.142], [-9.949, 10.374, 21.142], [-14.924, 8.03, 21.142], [-13.68, 5.1, 21.142], [-12.436, 9.202, 21.142], [-17.412, 6.858, 21.142], [-16.168, 3.928, 21.142], [-19.899, 5.686, 21.142], [-18.656, 9.788, 21.142]]}, "structure_relaxed_by_DFT": {"cell_angstrom": [[0.0, 7.031, 0.0], [-14.926, 0.0, 0.0], [0.0, 0.0, 26.642]], "elements": ["O", "O", "O", "O", "La", "La", "La", "La", "O", "O", "O", "O", "Si", "Si", "Si", "Si", "O", "O", "O", "O", "O", "O", "O", "O", "O", "O", "O", "O", "La", "La", "La", "La", "La", "La", "La", "La", "O", "O", "O", "O", "O", "O", "O", "O", "O", "O", "O", "O", "Si", "Si", "Si", "Si", "O", "O", "O", "O", "La", "La", "La", "La", "O", "O", "O", "O", "Ti", "Ti", "Ti", "Ti", "Ti", "Ti", "Ti", "Ti", "Ti", "Ti", "Ti", "Ti", "N", "N", "N", "N", "N", "N", "N", "N", "N", "N", "N", "N", "Ti", "Ti", "Ti", "Ti", "Ti", "Ti", "Ti", "Ti", "Ti", "Ti", "Ti", "Ti", "N", "N", "N", "N", "N", "N", "N", "N", "N", "N", "N", "N", "Ti", "Ti", "Ti", "Ti", "Ti", "Ti", "Ti", "Ti", "Ti", "Ti", "Ti", "Ti", "N", "N", "N", "N", "N", "N", "N", "N", "N", "N", "N", "N", "Ti", "Ti", "Ti", "Ti", "Ti", "Ti", "Ti", "Ti", "Ti", "Ti", "Ti", "Ti", "N", "N", "N", "N", "N", "N", "N", "N", "N", "N", "N", "N"], "positions_angstrom": [[-2.059, 3.376, 5.5], [-9.522, 3.376, 5.5], [-1.668, 6.892, 5.501], [-9.131, 6.892, 5.501], [-4.406, 3.272, 5.561], [-11.868, 3.272, 5.561], [-6.784, 6.788, 5.561], [-14.246, 6.788, 5.561], [-4.18, 5.598, 5.518], [-11.643, 5.598, 5.518], [-7.01, 2.082, 5.517], [-14.473, 2.082, 5.517], [-0.591, 3.194, 6.141], [-8.054, 3.194, 6.141], [-3.137, 6.709, 6.142], [-10.6, 6.709, 6.142], [-4.153, 1.001, 6.192], [-11.616, 1.001, 6.192], [-7.038, 4.517, 6.192], [-14.501, 4.517, 6.192], [-0.87, 2.943, 7.774], [-8.333, 2.943, 7.774], [-2.858, 6.459, 7.774], [-10.321, 6.459, 7.774], [-6.56, 6.822, 7.823], [-14.023, 6.822, 7.823], [-4.633, 3.306, 7.822], [-12.096, 3.306, 7.822], [-4.654, 0.99, 8.697], [-12.117, 0.99, 8.697], [-6.54, 4.506, 8.697], [-14.003, 4.506, 8.697], [-0.927, 0.756, 8.957], [-8.431, 0.74, 8.921], [-2.767, 4.269, 8.954], [-10.254, 4.263, 9.018], [-2.793, 1.934, 9.772], [-10.316, 1.927, 9.764], [-0.896, 5.507, 9.719], [-8.389, 5.505, 9.773], [-4.684, 5.804, 10.024], [-12.23, 5.825, 10.074], [-6.464, 2.164, 9.981], [-13.849, 2.295, 9.978], [-0.322, 0.797, 11.536], [-8.166, 0.822, 11.446], [-3.149, 4.276, 11.417], [-10.789, 4.245, 11.475], [-4.144, 5.59, 11.581], [-11.906, 5.459, 11.664], [-7.055, 2.068, 11.527], [-14.249, 2.128, 11.578], [-0.47, 3.234, 11.979], [-8.013, 3.349, 11.819], [-3.058, 6.742, 12.058], [-10.963, 6.577, 12.425], [-0.802, 5.565, 12.093], [-8.457, 5.584, 12.187], [-2.641, 2.017, 12.121], [-10.41, 1.939, 12.112], [-5.368, 5.471, 12.608], [-13.291, 5.215, 12.471], [-5.896, 1.783, 12.599], [-12.903, 2.03, 12.482], [-8.656, 7.53, 14.929], [-7.444, 4.382, 14.947], [-6.162, 8.622, 14.579], [-11.129, 6.404, 14.675], [-9.992, 10.426, 14.944], [-14.949, 8.002, 14.847], [-13.588, 5.103, 14.677], [-12.516, 9.209, 14.7], [-17.481, 6.816, 14.84], [-16.125, 3.89, 14.902], [-19.985, 5.683, 14.612], [-18.68, 9.886, 14.953], [-6.891, 6.587, 14.687], [-5.598, 3.631, 14.839], [-19.278, 7.733, 14.738], [-9.288, 5.386, 14.677], [-8.081, 9.503, 14.755], [-13.059, 7.171, 14.769], [-11.785, 4.227, 14.741], [-10.562, 8.401, 14.663], [-15.551, 5.967, 14.64], [-14.316, 10.106, 14.79], [-18.041, 4.791, 14.7], [-16.817, 8.923, 14.665], [-8.06, 9.469, 16.911], [-6.814, 6.577, 16.87], [-5.594, 3.642, 16.923], [-10.609, 8.341, 16.84], [-9.337, 5.441, 16.856], [-14.272, 10.088, 16.885], [-13.045, 7.142, 16.853], [-11.84, 4.275, 16.865], [-16.801, 8.888, 16.854], [-15.525, 5.966, 16.815], [-19.31, 7.726, 16.87], [-18.057, 4.868, 16.871], [-8.704, 7.464, 16.884], [-7.471, 4.52, 16.896], [-6.212, 8.625, 16.83], [-11.191, 6.292, 16.821], [-9.958, 10.392, 16.883], [-14.925, 8.03, 16.84], [-13.68, 5.118, 16.822], [-12.443, 9.213, 16.827], [-17.415, 6.864, 16.853], [-16.171, 3.93, 16.868], [-19.91, 5.686, 16.822], [-18.654, 9.8, 16.894], [-8.708, 7.453, 18.981], [-7.464, 4.524, 18.981], [-6.22, 8.625, 18.981], [-11.195, 6.282, 18.981], [-9.952, 10.383, 18.981], [-14.927, 8.039, 18.981], [-13.683, 5.11, 18.981], [-12.439, 9.211, 18.981], [-17.414, 6.867, 18.981], [-16.171, 3.938, 18.981], [-19.902, 5.696, 18.981], [-18.658, 9.797, 18.981], [-6.842, 6.574, 18.981], [-5.598, 3.645, 18.981], [-19.28, 7.746, 18.981], [-9.33, 5.403, 18.981], [-8.086, 9.504, 18.981], [-13.061, 7.16, 18.981], [-11.817, 4.231, 18.981], [-10.574, 8.332, 18.981], [-15.549, 5.988, 18.981], [-14.305, 10.09, 18.981], [-18.036, 4.817, 18.981], [-16.793, 8.918, 18.981], [-8.086, 9.504, 21.094], [-6.842, 6.574, 21.094], [-5.598, 3.645, 21.094], [-10.574, 8.332, 21.094], [-9.33, 5.403, 21.094], [-14.305, 10.09, 21.094], [-13.061, 7.16, 21.094], [-11.817, 4.231, 21.094], [-16.793, 8.918, 21.094], [-15.549, 5.988, 21.094], [-19.28, 7.746, 21.094], [-18.036, 4.817, 21.094], [-8.708, 7.453, 21.094], [-7.464, 4.524, 21.094], [-6.22, 8.625, 21.094], [-11.195, 6.282, 21.094], [-9.952, 10.383, 21.094], [-14.927, 8.039, 21.094], [-13.683, 5.11, 21.094], [-12.439, 9.211, 21.094], [-17.414, 6.867, 21.094], [-16.171, 3.938, 21.094], [-19.902, 5.696, 21.094], [-18.658, 9.797, 21.094]]}, "notes_on_the_results": {"warnings": ["The ceramic's top, from which the height is taken, is at its highest O, and 0.41 Å above the bare face's. Of the atoms in its outer 1 Å, 5 of 12 O have risen by 0.29 to 0.43 Å, 1 of 4 Si has risen by 0.14 Å and 2 of 12 O have sunk by 0.15 to 0.31 Å. The rest have kept their heights within 0.1 Å."]}, "run_times": ["search of a film's placings with PET-MAD (160 atoms): 97 s on 16 vCPUs (Intel Xeon).", "r²SCAN+rVV10 relaxation of a slab, 5 runs (64 to 160 atoms): 83 to 712 s each on 16 vCPUs (AMD EPYC, Intel Xeon).", "r²SCAN+rVV10 levels of a slab (160 atoms): 116 s on 16 vCPUs (Intel Xeon)."]}